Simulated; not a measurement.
{"formula": "YBiO3", "space_group": "R3c", "property": "effective masses", "method": {"name": "r²SCAN without spin–orbit coupling or phonons, as the bare bands' conductivity masses, averaged over each edge's carriers at 300 K", "program": "The DFT code and BoltzTraP2 26.3.1"}, "notes": ["A carrier's mass is the harmonic mean over directions.", "The distance to the next band is the least at one k-point, among the states within 0.1 eV of the edge.", "Spin–orbit coupling on its heavy atoms can change the masses markedly.", "Coordinates of k are in the reciprocal axes of the conventional cell.", "The remaining notes are on the crystal's structure and ground state.", "With spin–orbit coupling a gap in r²SCAN is usually too narrow, so it needn't be nearer the real one than the gap without."], "caution": "Some of these results are doubtful; see the notes after them.", "structure": {"cell": {"a": 6.054, "c": 15.024}, "sites": [["Y", "6a", 0, 0, 0], ["Bi", "6a", 0, 0, 0.2119], ["O", "18b", 0.0463, 0.2907, 0.1118]], "relaxed_in": "r²SCAN", "starting_structure": "a calculated one from the Materials Project"}, "values": {"electron_mass_mₑ": 0.84, "electron_masses_by_direction_mₑ": {"in the ab plane": 0.91, "along c": 0.73}, "electron_density_of_states_mass_mₑ": 1.8, "effective_density_of_conduction_states_at_300_K_per_cm3": 6.1e+19, "conduction_bottom_at": "zone-boundary point k = (0, 0.5, 1)", "distance_to_the_next_conduction_band_eV": 0.6, "hole_mass_mₑ": 3.6, "hole_masses_by_direction_mₑ": {"in the ab plane": 3.9, "along c": 3.0}, "hole_density_of_states_mass_mₑ": 5.8, "effective_density_of_valence_states_at_300_K_per_cm3": 3.5e+20, "valence_top_at": "zone-boundary point k = (0, 0, 1.5)", "distance_to_the_next_valence_band_eV": 0.0}, "ground_state": {"method": "r²SCAN", "program": "dft", "energy_above_hull_meV_per_atom": 65, "magnetic_order": "none"}, "notes_on_the_results": {"notes": ["Two bands meet at the valence top.", "The remaining notes are on the crystal's structure and ground state.", "Another structure of this formula, one built by analogy in space group C2/c, lies 14 meV per atom below the crystal.", "Without spin–orbit coupling, a wide gap in r²SCAN of an oxide of Bi is typically within about 10% of the measured edge of absorption."], "on_the_method": {"known_error": "We have no test on bands as narrow as its holes', whose masses depend strongly on the functional, and whose real carriers often hop as small polarons."}}, "run_times": {"this_property": ["r²SCAN single point with band energies, 2 runs (10 atoms, 4×4×4 k-mesh): 5 s (bands at 1 k-point) and 6 s (bands at 44 k-points) on 4 vCPUs (AMD EPYC).", "r²SCAN single point with band energies, 4 runs (10 atoms, 4×4×4 k-mesh): from 8 s (bands at 275 k-points) to 14 s (bands at 320 k-points) on 16 vCPUs (AMD EPYC), summing to 40 s.", "BoltzTraP2, band interpolation and Boltzmann transport (10 atoms, 3 bands, 525 irreducible k-points): 7 s on 4 vCPUs (AMD EPYC).", "Together these used 12 vCPU-minutes."]}}